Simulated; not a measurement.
{"formula": "LiTl3In2I6", "space_group": "C2/m", "property": "relaxed structure and formation energy", "method": {"name": "r²SCAN+rVV10", "program": "our DFT code"}, "notes": ["A learned potential took the relaxation's first steps, and DFT finished it. No distortion of lower symmetry was looked for, except any that an order of spins or orbitals brings, so the crystal may be unstable against one.", "The values with spin–orbit coupling rest on a further run, with no atom moved. All the others leave it out. In our tests on six compounds, our DFT code and VASP differed by 0.01 eV per atom on average in the coupling's effect on the formation energy.", "The hull is built from a list of measured and predicted phases of these elements, in the same method. Most of those were relaxed by a learned potential and then loosely by DFT, which in a few left the potential's cell as it was.", "Without spin–orbit coupling, which lowers free atoms of Tl, Pb, Bi and Po, the cohesive energy is too high.", "A label such as Tl1 counts that element's sites, in the structure's order.", "The formation energy is relative to bcc Li, hcp Tl, fcc In and solid I₂.", "Our list of phases has no other structure of this formula, so none was compared.", "Without spin–orbit coupling, the gap in r²SCAN+rVV10 of a halide of Tl or Pb is typically about 10% too narrow.", "With spin–orbit coupling a gap in r²SCAN+rVV10 is usually too narrow, so it needn't be nearer the real one than the gap without."], "structure": {"cell": {"a": 8.444, "b": 14.018, "c": 8.281, "beta": 108.71}, "sites": [["Li", "2a", 0, 0, 0], ["Tl", "2d", 0, 0.5, 0.5], ["Tl", "4h", 0, 0.1805, 0.5], ["In", "4g", 0, 0.3392, 0], ["I", "4i", 0.222, 0, 0.7438], ["I", "8j", 0.2212, 0.1522, 0.2201]], "relaxed_in": "r²SCAN+rVV10", "before_relaxation": {"source": "a calculated one from the Alexandria database", "space_group": "C2/m", "cell": {"a": 8.514, "b": 14.534, "c": 8.443, "beta": 109.45}, "sites": [["Li", "2a", 0, 0, 0], ["Tl", "2d", 0, 0.5, 0.5], ["Tl", "4h", 0, 0.1722, 0.5], ["In", "4g", 0, 0.3349, 0], ["I", "4i", 0.2282, 0, 0.7546], ["I", "8j", 0.2239, 0.1513, 0.2231]]}}, "values": {"formation_energy_eV_per_atom": -0.719, "energy_above_hull_meV_per_atom": 45, "cohesive_energy_eV_per_atom": 2.61, "band_gap_eV": 1.9, "gap_is_direct": false, "least_direct_gap_eV": 2.02, "density_g_per_cm3": 5.76, "volume_Å3_per_atom": 38.68, "magnetic_order": "none", "formation_energy_with_spin_orbit_eV_per_atom": -0.67, "band_gap_with_spin_orbit_eV": 1.72, "least_direct_gap_with_spin_orbit_eV": 1.85, "dimensions_of_bonding": 3, "is_polar": false, "nearest_neighbours_Å": {"Li–I": 3.03, "In–I": 3.39, "Tl–I": 3.4}, "neighbours": {"Li": "6 I (4 at 3.03 and 2 at 3.25 Å) [LiI₆ octahedron]", "Tl1": "6 I (4 at 3.46 and 2 at 3.55 Å) [TlI₆ octahedron, angles 76 to 104°]", "Tl2": "6 I (2 at 3.40, 2 at 3.43 and 2 at 3.59 Å) [TlI₆ octahedron, angles 80 to 99°]", "In": "6 I (2 at 3.39, 2 at 3.41 and 2 at 3.45 Å) [InI₆ octahedron, angles 79 to 98°]", "I1": "1 Li at 3.25 Å, 3 Tl (2 at 3.40 and 1 at 3.55 Å) and 2 In at 3.45 Å", "I2": "1 Li at 3.03 Å, 2 In at 3.39 and 3.41 Å and 3 Tl (1 at 3.43, 1 at 3.46 and 1 at 3.59 Å)"}, "lowest_mixture_of_other_formulas": [{"formula": "TlI", "space_group": "Cmcm", "share_of_atoms": 0.5, "formation_energy_eV_per_atom": -0.724, "structure_is_from": "the Materials Project"}, {"formula": "InI", "space_group": "Cmcm", "share_of_atoms": 0.333, "formation_energy_eV_per_atom": -0.522, "structure_is_from": "the Materials Project"}, {"formula": "LiI", "space_group": "Fm-3m", "share_of_atoms": 0.167, "formation_energy_eV_per_atom": -1.365, "structure_is_from": "the Materials Project"}], "energy_above_that_mixture_meV_per_atom": 45}, "notes_on_the_results": {"notes": ["Through its 6 I, Li shares edges with 6 Tl and 6 In, and corners with 6 Tl. Through its 6 I, each Tl shares edges with 2 Li, 6 Tl and 4 In, and corners with 2 Li and 4 In. Through its 6 I, In shares edges with 3 Li, 6 Tl and 3 In, and corners with 6 Tl.", "No moments survive from a start with parallel spins.", "The band gap is indirect, from the zone-boundary point k = (0, 1, 0) to the zone-boundary point k = (0.5, 0.5, −0.5). The least direct gap lies at the zone-boundary point k = (0.5, 0.5, −0.5). Here k is in the reciprocal axes of the conventional cell."], "on_the_method": {"known_error": "On compounds with a large volume per atom in our tests, it missed measured formation enthalpies by 0.06 eV per atom and volumes by 1.7% on average. Its competing phases and elements may have used any of our builds. Put on one zero, their energies agreed within 0.13 meV per atom in nine of ten, but about one magnetic run in fifty ended in another state."}}, "run_times": {"relaxation_and_ground_state": ["The learned potential PET-MAD, first guess at the structure, which DFT may not use (12 atoms): 13 s on 4 vCPUs (AMD EPYC).", "Our DFT code, r²SCAN+rVV10 single point, 2 runs (12 atoms): 20 s (3×3×3 k-mesh, spin-polarised) and 22 s (16 k-points) on 4 vCPUs (Intel Xeon).", "Our DFT code, r²SCAN+rVV10 relaxation, 2 runs (12 atoms): 19 s (3×3×3 k-mesh, 8 steps) and 38 s (84 k-points, 2 steps) on 16 vCPUs (Intel Xeon).", "Our DFT code, r²SCAN+rVV10 single point with band energies, 2 runs (12 atoms, 3×3×3 k-mesh): 12 s (bands at 76 k-points) and 18 s (bands at 58 k-points) on 16 vCPUs (Intel Xeon).", "Our DFT code, r²SCAN+rVV10+SOC single point with band energies, 2 runs (12 atoms, 16 k-points): 22 s (with a search for the band edges over many further k-points) and 24 s (bands at 9 k-points) on 16 vCPUs (Intel Xeon).", "Together these used 39 vCPU-minutes."]}}